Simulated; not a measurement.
{"formula": "Ti5Zn2", "space_group": "C2/m", "property": "relaxed structure and formation energy", "method": {"name": "r²SCAN", "program": "dft", "known_error": "On alloys and other crystals with few anions or none in our tests, it missed measured formation enthalpies by 0.05 eV per atom and volumes by 1.5% on average. Its competing phases and elements may have used any of our builds. Put on one zero, their energies agreed within 0.13 meV per atom in nine of ten, but about one magnetic run in fifty ended in another state."}, "notes": ["The hull is built from a list of measured and predicted phases of these elements, in the same method. Most of those were relaxed by a learned potential and then loosely by DFT, which in a few left the potential's cell as it was.", "In our tests the cohesive energies of 22 transition metals missed by 0.4 eV per atom on average, and a compound carries its elements' errors in proportion.", "The states at the Fermi level are averaged over about 0.1 eV.", "A label such as Ti1 counts that element's sites, in the structure's order.", "The formation energy is relative to ω-Ti (lower in r²SCAN than its usual form) and hcp Zn.", "Our list of phases has no other structure of this formula, so none was compared."], "caution": "Some of these results are doubtful; see the notes after them.", "structure": {"cell": {"a": 10.985, "b": 3, "c": 7.122, "beta": 103.42}, "sites": [["Ti", "2a", 0, 0, 0], ["Ti", "4i", 0.1385, 0, 0.44], ["Ti", "4i", 0.279, 0, 0.8426], ["Zn", "4i", 0.4319, 0, 0.2696]], "relaxed_in": "r²SCAN", "before_relaxation": {"source": "a calculated one from the Alexandria database", "space_group": "C2/m", "cell": {"a": 11.25, "b": 2.963, "c": 7.153, "beta": 104.92}, "sites": [["Ti", "2a", 0, 0, 0], ["Ti", "4i", 0.1398, 0, 0.4388], ["Ti", "4i", 0.2802, 0, 0.8428], ["Zn", "4i", 0.4308, 0, 0.2718]]}}, "values": {"formation_energy_eV_per_atom": -0.106, "energy_above_hull_meV_per_atom": 48, "cohesive_energy_eV_per_atom": 3.87, "band_gap_eV": 0.0, "states_at_fermi_level_per_eV_per_atom": 0.83, "unenhanced_sommerfeld_coefficient_mJ_per_K2_per_mol_of_atoms": 1.96, "density_g_per_cm3": 5.38, "volume_Å3_per_atom": 16.31, "magnetic_order": "ferrimagnetic", "kind_of_order_is_decided_in_this_method": false, "net_moment_μB_per_formula_unit": 0.47, "dimensions_of_bonding": 3, "is_polar": false, "nearest_neighbours_Å": {"Ti–Zn": 2.68}, "neighbours": {"Ti1": "4 Zn at 2.68 Å and 10 Ti at 2.85 to 3.50 Å", "Ti2": "4 Zn (2 at 2.76 and 2 at 2.81 Å) and 9 Ti at 2.82 to 3.35 Å", "Ti3": "4 Zn (2 at 2.72, 1 at 3.11 and 1 at 3.45 Å) and 10 Ti (9 at 2.82 to 3.00 and 1 at 3.50 Å)", "Zn": "9 Ti at 2.68 to 3.11 Å and 2 Zn at 3.00 Å"}, "lowest_mixture_of_other_formulas": [{"formula": "Ti2Zn", "space_group": "I4/mmm", "share_of_atoms": 0.857, "formation_energy_eV_per_atom": -0.18, "structure_is_from": "the Materials Project"}, {"formula": "Ti", "share_of_atoms": 0.143}], "energy_above_that_mixture_meV_per_atom": 48}, "notes_on_the_results": {"notes": ["DFT reaches this structure both by itself and after a learned potential has taken the relaxation's first steps. No distortion of lower symmetry was looked for, except any that an order of spins or orbitals brings, so the crystal may be unstable against one.", "The magnetic order is undecided, since the lowest states are too close to rank with confidence. DFT often gives a metal weak moments that the real one lacks, so this one's may not be real.", "In its magnetic order, a distortion strains the crystal by up to 0.5% and shifts atoms by up to 0.01 Å, which is averaged out in the structure that is given."]}, "run_times": {"relaxation_and_ground_state": ["The learned potential PET-MAD, first guess at the structure, which DFT may not use (7 atoms): 13 s on 4 vCPUs (AMD EPYC).", "r²SCAN single point, 5 runs (7 atoms): from 7 s (288 k-points, light settings) to 18 s (288 k-points, spin-polarised, light settings) on 4 vCPUs (AMD EPYC), summing to 71 s.", "r²SCAN single point, 13 runs (spin-polarised): from 8 s (14 atoms, 144 k-points, light settings) to 82 s (14 atoms, 480 k-points) on 16 vCPUs (AMD EPYC), summing to 6.1 min.", "r²SCAN relaxation, 5 runs (spin-polarised): from 16 s (7 atoms, 120 k-points, 4 steps) to 2.5 min (14 atoms, 196 k-points, 7 steps) on 16 vCPUs, summing to 5.3 min.", "r²SCAN single point (7 atoms, 288 k-points, spin-polarised, light settings): 2.9 min on 4 vCPUs (AMD EPYC).", "r²SCAN single point, 2 runs (14 atoms, 144 k-points, spin-polarised, light settings): 43 to 49 s each on 16 vCPUs (AMD EPYC).", "r²SCAN single point with band energies (14 atoms, 480 k-points, bands at 557 k-points, spin-polarised): 2.3 min on 16 vCPUs (AMD EPYC).", "Together these used 4.4 vCPU-hours."]}}